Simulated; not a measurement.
{"formula": "TlBiTe2", "space_group": "R-3m", "property": "relaxed structure and formation energy", "method": {"name": "r²SCAN+rVV10", "program": "dft", "known_error": "On compounds with a large volume per atom in our tests, it missed measured formation enthalpies by 0.06 eV per atom and volumes by 1.7% on average. Its competing phases and elements may have used any of our builds. Put on one zero, their energies agreed within 0.13 meV per atom in nine of ten, but about one magnetic run in fifty ended in another state."}, "notes": ["A learned potential took the relaxation's first steps, and DFT finished it. No distortion of lower symmetry was looked for, except any that an order of spins or orbitals brings, so the crystal may be unstable against one.", "The hull is built from a list of measured and predicted phases of these elements, in the same method. Most of those were relaxed by a learned potential and then loosely by DFT, which in a few left the potential's cell as it was.", "Without spin–orbit coupling, which lowers free atoms of Tl, Pb, Bi and Po, the cohesive energy is too high.", "The formation energy is relative to hcp Tl, rhombohedral Bi and trigonal Te.", "Without spin–orbit coupling, the gap in r²SCAN+rVV10 of a compound of Pb, Bi or Po can be far wider than the real one, as it is in PbTe and Bi₂Te₃.", "With spin–orbit coupling a gap in r²SCAN+rVV10 is usually too narrow, so it needn't be nearer the real one than the gap without."], "caution": "Some of these results are doubtful; see the notes after them.", "values": {"formation_energy_eV_per_atom": -0.345, "energy_above_hull_meV_per_atom": 0, "cohesive_energy_eV_per_atom": 2.82, "band_gap_eV": 0.55, "gap_is_direct": true, "least_direct_gap_eV": 0.55, "density_g_per_cm3": 8.0, "volume_Å3_per_atom": 34.69, "magnetic_order": "none", "formation_energy_with_spin_orbit_eV_per_atom": -0.262, "band_gap_with_spin_orbit_eV": 0.0, "states_at_fermi_level_with_spin_orbit_per_eV_per_atom": 0.007, "dimensions_of_bonding": 3, "is_polar": false, "nearest_neighbours_Å": {"Bi–Te": 3.15, "Tl–Te": 3.38}, "neighbours": {"Tl": "6 Te at 3.38 Å [TlTe₆ octahedron, angles 84 to 96°]", "Bi": "6 Te at 3.15 Å [BiTe₆ octahedron]", "Te": "3 Bi at 3.15 Å and 3 Tl at 3.38 Å"}, "lowest_mixture_of_other_formulas": [{"formula": "Bi2Te3", "space_group": "R-3m", "share_of_atoms": 0.556, "formation_energy_eV_per_atom": -0.268, "structure_is_from": "the Materials Project"}, {"formula": "Tl9BiTe6", "space_group": "I4/m", "share_of_atoms": 0.444, "formation_energy_eV_per_atom": -0.361, "structure_is_from": "the Materials Project"}], "energy_above_that_mixture_meV_per_atom": -36}, "measured": ["Measured at an unlisted temperature: a = 4.527 Å and c = 23.118 Å (Hockings and White, Acta Crystallographica 14, 328, 1961; COD 2310403). The relaxed volume is 1.4% larger. Only the cell is compared, since that entry's coordinates are uncertain.", "The measured topological class is that of a strong topological insulator, with a negative indirect gap, by angle-resolved photoemission, on a single crystal (Chen et al., arXiv:1006.3843, 2010).", "Measured: density 8.06 g/cm³.", "Measured: density 8.06 g/cm³ (rhombohedral, experimental density)."], "structure": {"cell": {"a": 4.522, "c": 23.504}, "sites": [["Tl", "3a", 0, 0, 0], ["Bi", "3b", 0, 0, 0.5], ["Te", "6c", 0, 0, 0.242]], "relaxed_in": "r²SCAN+rVV10", "before_relaxation": {"source": "a calculated one from the Materials Project", "space_group": "R-3m", "cell": {"a": 4.553, "c": 23.891}, "sites": [["Tl", "3a", 0, 0, 0], ["Bi", "3b", 0, 0, 0.5], ["Te", "6c", 0, 0, 0.2407]]}}, "notes_on_the_results": {"notes": ["The values with spin–orbit coupling rest on a further run, with no atom moved. All the others leave it out. In our tests on four compounds of Pb, formation energies lay 0.12 eV per atom below measured enthalpies on average without the coupling, and 0.03 below with it. The states at the Fermi level that it has with the coupling are averaged over about 0.1 eV, and the mesh of k-points doesn't resolve so few.", "With a gap as narrow as this crystal's, r²SCAN+rVV10 can put the wrong valley lowest, as it does in Ge.", "Through its 6 Te, Tl shares edges with 6 Tl and 6 Bi, and corners with 6 Bi. Through its 6 Te, Bi shares edges with 6 Tl and 6 Bi, and corners with 6 Tl.", "Learned potentials relaxed some other structures of this formula and put them higher, and DFT didn't calculate them. The nearest is in space group P4/mmm, and is estimated to lie about 135 meV per atom higher.", "The relaxed crystal is itself among the listed phases, one from the Materials Project, and the Materials Project or the COD lists a sample in its space group.", "No moments survive from a start with parallel spins.", "The band gap is direct, at Γ.", "With spin–orbit coupling any gap is at most 0.05 eV."]}, "run_times": {"relaxation_and_ground_state": ["r²SCAN+rVV10 single point, 2 runs (4 atoms): 5 s (64 k-points, spin-polarised) and 6 s (108 k-points) on 4 vCPUs.", "r²SCAN+rVV10 relaxation, 2 runs (4 atoms): 8 s (196 k-points, 6 steps) and 8 s (256 k-points, 3 steps) on 4 vCPUs (AMD EPYC 9R45).", "r²SCAN+rVV10 single point with band energies, 3 runs (4 atoms, 196 k-points): from 9 s (bands at 98 k-points) to 15 s (bands at 11 k-points) on 4 vCPUs, summing to 38 s.", "r²SCAN+rVV10+SOC single point with band energies, 2 runs (4 atoms, 108 k-points): 11 s (bands at 8 k-points) and 19 s (with a search for the band edges over many further k-points) on 4 vCPUs (Intel Xeon 6975P-C).", "r²SCAN+rVV10+SOC single point with density of states (4 atoms, 1,323 k-points): 42 s on 16 vCPUs (AMD EPYC).", "Together these used 18 vCPU-minutes."]}}